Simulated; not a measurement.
{"formula": "C5H8IN3", "space_group": "P2_1/c", "property": "electric field gradients and quadrupole couplings", "method": {"name": "r²SCAN+rVV10", "program": "dft", "known_error": "In our tests on 74 crystals, 83 quadrupole couplings of various elements lay typically 10% from the measured ones, and within 25% four times in five, though small ones can be far off."}, "notes": ["The gradients are for atoms at rest. Vzz is the tensor's principal value of largest size. A coupling is the size of eQVzz/h, for the isotope's tabulated quadrupole moment Q (Stone, IAEA, INDC(NDS)-0833, 2021). A site's number counts its element's sites in the structure's order.", "Spin–orbit coupling is left out, which can move the gradients at and beside I. In our tests it moved some heavy elements' by next to nothing, and Bi's in Bi₂Se₃ by over half.", "Our tests had no ²H, and no ¹⁴N in a molecule. Where water or a CH₃, NH₃ or NH₄ group turns, a measured coupling is an average, and can be far smaller.", "The remaining notes are on the crystal's structure and ground state.", "In a crystal of molecules, the gap in r²SCAN+rVV10 was typically 35 to 45% narrower than by G₀W₀ in our tests.", "With spin–orbit coupling a gap in r²SCAN+rVV10 is usually too narrow, so it needn't be nearer the real one than the gap without."], "caution": "Some of these results are doubtful; see the notes after them.", "structure": {"cell": {"a": 6.882, "b": 13.16, "c": 10.755, "beta": 129.46}, "sites": [["C", "4e", 0.0536, 0.1154, 0.3094], ["C", "4e", 0.0729, 0.5975, 0.1325], ["C", "4e", 0.1023, 0.2461, 0.5195], ["C", "4e", 0.1719, 0.648, 0.96], ["C", "4e", 0.2205, 0.2365, 0.9517], ["H", "4e", 0.037, 0.0619, 0.2262], ["H", "4e", 0.0339, 0.6247, 0.8345], ["H", "4e", 0.1297, 0.206, 0.1111], ["H", "4e", 0.2, 0.5345, 0.1681], ["H", "4e", 0.2602, 0.7189, 0.9674], ["H", "4e", 0.3136, 0.5892, 0.0298], ["H", "4e", 0.3522, 0.0949, 0.0515], ["H", "4e", 0.4329, 0.1379, 0.9359], ["N", "4e", 0.0432, 0.6649, 0.0266], ["N", "4e", 0.1968, 0.1971, 0.3484], ["N", "4e", 0.358, 0.1523, 0.9908], ["I", "4e", 0.3651, 0.5794, 0.697]], "relaxed_in": "r²SCAN+rVV10", "starting_structure": "a measured one from the Crystallography Open Database"}, "values": {"sites": {"C1": {"Vzz_1e21_V_per_m2": 3.25, "asymmetry": 0.68}, "C2": {"Vzz_1e21_V_per_m2": -2.74, "asymmetry": 0.12}, "C3": {"Vzz_1e21_V_per_m2": -2.71, "asymmetry": 0.6}, "C4": {"Vzz_1e21_V_per_m2": 4.24, "asymmetry": 0.12}, "C5": {"Vzz_1e21_V_per_m2": 2.51, "asymmetry": 0.37}, "H1": {"Vzz_1e21_V_per_m2": 2.68, "asymmetry": 0.09, "isotope": "2H", "quadrupole_coupling_size_MHz": 0.185, "highest_NQR_line_MHz": 0.143}, "H2": {"Vzz_1e21_V_per_m2": 2.74, "asymmetry": 0.06, "isotope": "2H", "quadrupole_coupling_size_MHz": 0.19, "highest_NQR_line_MHz": 0.145}, "H3": {"Vzz_1e21_V_per_m2": 2.73, "asymmetry": 0.13, "isotope": "2H", "quadrupole_coupling_size_MHz": 0.189, "highest_NQR_line_MHz": 0.148}, "H4": {"Vzz_1e21_V_per_m2": 2.68, "asymmetry": 0.12, "isotope": "2H", "quadrupole_coupling_size_MHz": 0.185, "highest_NQR_line_MHz": 0.145}, "H5": {"Vzz_1e21_V_per_m2": 2.75, "asymmetry": 0.08, "isotope": "2H", "quadrupole_coupling_size_MHz": 0.19, "highest_NQR_line_MHz": 0.146}, "H6": {"Vzz_1e21_V_per_m2": 2.68, "asymmetry": 0.1, "isotope": "2H", "quadrupole_coupling_size_MHz": 0.185, "highest_NQR_line_MHz": 0.143}, "H7": {"Vzz_1e21_V_per_m2": 3.36, "asymmetry": 0.19, "isotope": "2H", "quadrupole_coupling_size_MHz": 0.232, "highest_NQR_line_MHz": 0.185}, "H8": {"Vzz_1e21_V_per_m2": 3.29, "asymmetry": 0.17, "isotope": "2H", "quadrupole_coupling_size_MHz": 0.227, "highest_NQR_line_MHz": 0.18}, "N1": {"Vzz_1e21_V_per_m2": -1.15, "asymmetry": 0.22, "isotope": "14N", "quadrupole_coupling_size_MHz": 0.568, "highest_NQR_line_MHz": 0.457}, "N2": {"Vzz_1e21_V_per_m2": -8.88, "asymmetry": 0.08, "isotope": "14N", "quadrupole_coupling_size_MHz": 4.39, "highest_NQR_line_MHz": 3.38}, "N3": {"Vzz_1e21_V_per_m2": -7.6, "asymmetry": 0.3, "isotope": "14N", "quadrupole_coupling_size_MHz": 3.76, "highest_NQR_line_MHz": 3.1}, "I": {"Vzz_1e21_V_per_m2": -2.89, "asymmetry": 0.92, "Vzz_axis": "at 88° to the line to its nearest atom, an H", "isotope": "127I", "quadrupole_coupling_size_MHz": 48.1, "highest_NQR_line_MHz": 12.9}}}, "ground_state": {"method": "r²SCAN+rVV10", "program": "dft", "energy_above_hull_meV_per_atom": 190, "magnetic_order": "none"}, "notes_on_the_results": {"notes": ["By Löwdin's projections, I's p orbital along the axis of Vzz holds 1.92 electrons, and the two across it 1.89 each on average. These counts move charge from anions to cations, so they compare only between sites with like neighbours, and to about 0.03 electron. In our tests an imbalance of under 0.2 electron followed the gradient poorly.", "Where the asymmetry is near 1, Vzz's sign and axis say little."]}, "run_times": {"this_property": ["r²SCAN+rVV10 single point with electric field gradients (68 atoms, 48 k-points): 36 s on 16 vCPUs (Intel Xeon).", "r²SCAN+rVV10 single point (68 atoms, 48 k-points): 58 s on 16 vCPUs (Intel Xeon).", "Together these used 25 vCPU-minutes."]}}